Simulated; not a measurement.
{"subject": "A substitution in water: the Si–O bond of CCO[Si:1](OCC)(OCC)[O:2]CC, attacked in water by water, with 3 further water molecules", "context": "The etchant is met in rinses and every aqueous bath. Clusters and etchants are crossed systematically, so this needn't be a workable etch, and one step's rate isn't a film's etch rate.", "cluster_smiles": "CCO[Si:1](OCC)(OCC)[O:2]CC", "etchant_smiles": "[OH2:3]", "numbered_atoms": "1 is the centre, 2 leaves it, and 3 or an atom like it attacks. Protons on N, O, S and halogens are free to move, so the names are of the starting forms.", "total_charge": 0, "method": {"search": "A learned potential (OrbMol-v2), with a correction for the solvent that we fitted to DFT, searched at random for the complexes, intermediates and saddles, with protons passing directly or by way of the other molecules. It kept only paths on which the named etchant breaks the named bond, though a water may bind the centre too, and which leave the cluster's other bonds whole. So an attack by another of the molecules, on another bond or on a capping group may be faster. Most of that search ran on a quicker network that we taught to copy the potential, which then refined the lowest. All structures are closed shells, so no path by way of radicals, or of the solid's own electrons and holes, was searched.", "structures_and_vibrations": "B3LYP-D4 in PySCF, in a C-PCM continuum of water with SMD's radii (but at least 2 Å for metals), then converged the lowest candidates, followed each saddle downhill to both its ends by relaxations in short steps, and gave the vibrations, by differences of its forces. Its basis is def2-SVP on H to F, and def2-TZVP on heavier atoms without the main groups' f functions, with diffuse functions on N, chalcogens and halogens. Every structure, vibration and energy here is from DFT or beyond. ", "energies": "Final energies are single points by PySCF, in the def2-TZVPD basis with density fitting, in SMD's continuum of water at 25 °C, with SMD18's radii for Br and I and at least 2 Å for each metal. Elements past Kr have def2's scalar-relativistic core potentials, and there is no other relativity, no spin–orbit coupling and no counterpoise correction. The second continuum is C-PCM, with 1.2 times the van der Waals radii (1.32 Å for H, and at least 2.4 Å for metals) and no surface tensions. The values in a vacuum are on the same structures. There most ions with two or more negative charges don't bind their last electrons, which only the basis holds in. CCSD(T) is a composite estimate of its basis limit in a vacuum, with ωB97M-V's solvation energy added: Hartree–Fock in quadruple zeta, MP2's correlation extrapolated from triple and quadruple zeta (both by PySCF), and Psi4's DLPNO-CCSD(T) less its local MP2 in triple zeta, with its normal cut-offs, but for a tight one on pairs and looser ones on triples. The bases are jun-cc-pV(n+d)Z for H, B to F and Al to Cl, cc-pwCVnZ for the d block, and aug-cc-pwCVnZ less its highest diffuse shell for the heavier p block, with core potentials from Cu on. The d block's outer cores and the heavier p block's d shells are correlated, and other cores are frozen. On 14 small reactions of ours, the local approximation was 0.014 eV (0.6% of their mean size) from canonical CCSD(T) on average, and at most 0.04 eV (3%), and bound every complex a little too weakly.", "charges_and_bond_orders": "Charges, Wiberg's bond orders (both in intrinsic atomic orbitals) and frontier levels are ωB97M-V's in SMD. Atoms are numbered by their lines in that point's own structure, and angles are in degrees.", "free_energies": "A free energy adds to each method's energy the zero-point and thermal terms of a rigid rotor and harmonic oscillator, with Grimme's free-rotor entropy for soft modes, at 1 mol/L. Each state is the lowest arrangement that was found for it, with no symmetry number or entropy of conformers, so values are for one bond. Changes of conformer and of hydrogen bonds, the moves of protons away from an intermediate's centre or within the reactants' and products' complexes, and a metal's uptake of water are all taken to be fast.", "barriers_and_rates": "The barrier is the largest rise in free energy along the path, from the separate reactants, their complex, or any intermediate that is reached before that rise's top. B3LYP-D4, with estimated thermal terms, judges which minima off the path are so reached. But where such a minimum seemed deep enough to raise the barrier, and its way in lay within about 30 kJ/mol of that top, ωB97M-V at 25 °C settles it for all methods. Every method's barrier is along the path that is lowest by ωB97M-V, which needn't be its own lowest. Rates are Eyring's, with no tunnelling or recrossing. The continuum is that of pure water at 25 °C at every temperature, which is a rough stand-in for a hot or concentrated bath, and its own entropy is counted in the energy. Bringing molecules together costs a gas's entropy here, so a barrier from the separate reactants probably grows too fast with temperature, by roughly 15 kJ/mol in 100 K, and these rates give no reliable activation energy."}, "known_errors": "These calculations missed their check against measurements, in every method. On 31 measured rates of molecules in water, ωB97M-V's barriers are 13 kJ/mol (17%) off on average, which is over a hundredfold in rate. It orders 49 of 53 clearly different pairs of molecules' rates rightly, but its differences are about as far off as the measured ones are large. Against 19 etch rates of Si, Ge and their compounds, each taken as one site's barrier, it's 27 kJ/mol (30%) off, and orders only 16 of 21 clear pairs rightly, so it doesn't predict selectivities. Its 22 activation energies are 30 kJ/mol (51%) too low on average. No molecule tested an oxidation, fluoride's attack on Si, or any bond of Si or Ge but Si–O, and nothing tested HfO₂, ZrO₂, a low-k film or any III–V compound but AlN. For Si–O bonds, ωB97M-V's barriers are 13 kJ/mol (19%) too high on average for four methylsiloxanes with H₃O⁺ and OH⁻, but 30 (30%) too low against six etch rates of silica. In our own tests, three new searches in place of the one, with an earlier and less thorough way of following them up, moved 102 barriers by 4 kJ/mol (6%) on average, 13 of them by over 10, and by at most 26. Converging and vibrating the structures again in a triple-zeta basis on every atom moved 21 smaller cases' barriers by 1.2 kJ/mol (1.4%) on average, and by at most 4. The forces leave out the grid's response. Adding it, on a finer grid, moved 34 structures' free energies by 0.3 kJ/mol on average (0.4% of a typical barrier), and by at most 3.", "separate_reactants": {"about": "The zero of every level is the cluster alone at 1 mol/L, and the etchant together with its waters at 13.8 mol/L, which is pure water's 55.3 shared among such clusters, each in the continuum.", "cluster": {"centre": "Si4", "centre's_charge": 1.89, "centre's_neighbours": [{"atoms": "Si4–O11", "group": "O(C), which leaves", "length_ang": 1.631, "bond_order": 0.75, "charge": -0.76, "hydrogen_bonds_accepted": 0}, {"atoms": "Si4–O3", "group": "O(C)", "length_ang": 1.629, "bond_order": 0.74, "charge": -0.76, "hydrogen_bonds_accepted": 0, "angle_from_the_leaving_atom": 115}, {"atoms": "Si4–O5", "group": "O(C)", "length_ang": 1.63, "bond_order": 0.74, "charge": -0.76, "hydrogen_bonds_accepted": 0, "angle_from_the_leaving_atom": 107}, {"atoms": "Si4–O8", "group": "O(C)", "length_ang": 1.631, "bond_order": 0.74, "charge": -0.76, "hydrogen_bonds_accepted": 0, "angle_from_the_leaving_atom": 106}], "highest_filled_eV": -10.407, "lowest_empty_eV": 1.136}, "etchant_with_its_waters": {"molecules": "4 H₂O", "highest_filled_eV": -11.552}}, "mechanism": "associative: the centre takes a new group, and the bond breaks afterwards", "lowest_path_found": [{"point": "the reactants' complex", "molecules": "SiC₈H₂₀O₄ + 4 H₂O", "free_energy_at_25_C_kJ_per_mol": {"ωB97M-V": 13.6, "PBE0-D3(BJ)": 11.2, "r²SCAN-D4": 10.3, "LC-ωPBE-D3(BJ)": 16.5, "ωB97M-V in C-PCM": 19.3}, "energy_without_thermal_terms_by_ωB97M-V_kJ_per_mol": -42.3, "centre": "Si4", "centre's_charge": 1.9, "centre's_neighbours": [{"atoms": "Si4–O11", "group": "O(C), which leaves", "length_ang": 1.635, "bond_order": 0.73, "charge": -0.74, "hydrogen_bonds_accepted": 1}, {"atoms": "Si4–O3", "group": "O(C)", "length_ang": 1.631, "bond_order": 0.74, "charge": -0.74, "hydrogen_bonds_accepted": 1, "angle_from_the_leaving_atom": 108}, {"atoms": "Si4–O5", "group": "O(C)", "length_ang": 1.623, "bond_order": 0.77, "charge": -0.76, "hydrogen_bonds_accepted": 0, "angle_from_the_leaving_atom": 112}, {"atoms": "Si4–O8", "group": "O(C)", "length_ang": 1.633, "bond_order": 0.72, "charge": -0.74, "hydrogen_bonds_accepted": 1, "angle_from_the_leaving_atom": 107}]}, {"point": "saddle 1", "what": "Between the two ends of its descents, Si4–O17 forms, H39 moves from O17 to O14, H42 moves from O16 to O11 and H44 moves from O14 to O16.", "unstable_mode_per_cm": "301i", "that_mode_mostly_changes": ["O17–H39", "O14–H39"], "free_energy_at_25_C_kJ_per_mol": {"ωB97M-V": 99.5, "PBE0-D3(BJ)": 97.0, "r²SCAN-D4": 84.6, "LC-ωPBE-D3(BJ)": 100.9, "ωB97M-V in C-PCM": 109.9}, "energy_without_thermal_terms_by_ωB97M-V_kJ_per_mol": 42.7, "centre": "Si4", "centre's_charge": 1.84, "centre's_neighbours": [{"atoms": "Si4–O11", "group": "O(C), which leaves", "length_ang": 1.754, "bond_order": 0.55, "charge": -0.73, "hydrogen_bonds_accepted": 1}, {"atoms": "Si4–O3", "group": "O(C)", "length_ang": 1.741, "bond_order": 0.59, "charge": -0.78, "hydrogen_bonds_accepted": 0, "angle_from_the_leaving_atom": 169}, {"atoms": "Si4–O5", "group": "O(C)", "length_ang": 1.697, "bond_order": 0.63, "charge": -0.73, "hydrogen_bonds_accepted": 1, "angle_from_the_leaving_atom": 89}, {"atoms": "Si4–O8", "group": "O(C)", "length_ang": 1.67, "bond_order": 0.69, "charge": -0.76, "hydrogen_bonds_accepted": 0, "angle_from_the_leaving_atom": 92}, {"atoms": "Si4–O17", "group": "OH", "length_ang": 1.762, "bond_order": 0.56, "charge": -0.78, "hydrogen_bonds_accepted": 1, "angle_from_the_leaving_atom": 87}], "other_changing_bonds": [{"atoms": "O14–H39", "length_ang": 1.146, "bond_order": 0.48}, {"atoms": "O14–H44", "length_ang": 1.037, "bond_order": 0.64}, {"atoms": "O16–H44", "length_ang": 1.524, "bond_order": 0.2}, {"atoms": "O17–H39", "length_ang": 1.279, "bond_order": 0.35}]}, {"point": "intermediate 1", "what": "an adduct", "molecules": "SiC₈H₂₂O₅ + 3 H₂O", "free_energy_at_25_C_kJ_per_mol": {"ωB97M-V": 51.6, "PBE0-D3(BJ)": 57.1, "r²SCAN-D4": 50.7, "LC-ωPBE-D3(BJ)": 57.8, "ωB97M-V in C-PCM": 56.5}, "energy_without_thermal_terms_by_ωB97M-V_kJ_per_mol": -7.7, "centre": "Si4", "centre's_charge": 1.85, "centre's_neighbours": [{"atoms": "Si4–O11", "group": "OH(C), which leaves", "length_ang": 2.152, "bond_order": 0.26, "charge": -0.57, "hydrogen_bonds_accepted": 0}, {"atoms": "Si4–O3", "group": "O(C)", "length_ang": 1.654, "bond_order": 0.69, "charge": -0.73, "hydrogen_bonds_accepted": 1, "angle_from_the_leaving_atom": 83}, {"atoms": "Si4–O5", "group": "O(C)", "length_ang": 1.689, "bond_order": 0.65, "charge": -0.78, "hydrogen_bonds_accepted": 0, "angle_from_the_leaving_atom": 175}, {"atoms": "Si4–O8", "group": "O(C)", "length_ang": 1.646, "bond_order": 0.73, "charge": -0.75, "hydrogen_bonds_accepted": 0, "angle_from_the_leaving_atom": 81}, {"atoms": "Si4–O17", "group": "OH", "length_ang": 1.672, "bond_order": 0.7, "charge": -0.88, "hydrogen_bonds_accepted": 1, "angle_from_the_leaving_atom": 81}], "imaginary_modes_counted_as_real_per_cm": ["41i"]}, {"point": "saddle 2", "what": "Between the two ends of its descents, H41 moves from O11 to O15 and H44 moves from O15 to O14.", "unstable_mode_per_cm": "708i", "that_mode_mostly_changes": ["O15–H44", "O14–H44"], "free_energy_at_25_C_kJ_per_mol": {"ωB97M-V": 96.3, "PBE0-D3(BJ)": 91.1, "r²SCAN-D4": 78.6, "LC-ωPBE-D3(BJ)": 96.1, "ωB97M-V in C-PCM": 106.6}, "energy_without_thermal_terms_by_ωB97M-V_kJ_per_mol": 38.1, "note": "By ωB97M-V, with the thermal terms, it lies under a neighbouring minimum, and so is no barrier from that side.", "centre": "Si4", "centre's_charge": 1.82, "centre's_neighbours": [{"atoms": "Si4–O11", "group": "O(C), which leaves", "length_ang": 1.8, "bond_order": 0.5, "charge": -0.7, "hydrogen_bonds_accepted": 1}, {"atoms": "Si4–O3", "group": "O(C)", "length_ang": 1.693, "bond_order": 0.63, "charge": -0.73, "hydrogen_bonds_accepted": 1, "angle_from_the_leaving_atom": 89}, {"atoms": "Si4–O5", "group": "O(C)", "length_ang": 1.748, "bond_order": 0.58, "charge": -0.78, "hydrogen_bonds_accepted": 0, "angle_from_the_leaving_atom": 173}, {"atoms": "Si4–O8", "group": "O(C)", "length_ang": 1.674, "bond_order": 0.7, "charge": -0.75, "hydrogen_bonds_accepted": 0, "angle_from_the_leaving_atom": 89}, {"atoms": "Si4–O17", "group": "OH", "length_ang": 1.721, "bond_order": 0.63, "charge": -0.88, "hydrogen_bonds_accepted": 1, "angle_from_the_leaving_atom": 87}], "other_changing_bonds": [{"atoms": "O11–H41", "length_ang": 1.458, "bond_order": 0.23}, {"atoms": "O14–H44", "length_ang": 1.193, "bond_order": 0.44}, {"atoms": "O15–H41", "length_ang": 1.056, "bond_order": 0.61}, {"atoms": "O15–H44", "length_ang": 1.231, "bond_order": 0.4}]}, {"point": "intermediate 2", "what": "an adduct", "molecules": "SiC₈H₂₁O₅⁻ + H₃O⁺ + 2 H₂O", "free_energy_at_25_C_kJ_per_mol": {"ωB97M-V": 101.2, "PBE0-D3(BJ)": 98.9, "r²SCAN-D4": 87.2, "LC-ωPBE-D3(BJ)": 103.1, "ωB97M-V in C-PCM": 114.5}, "energy_without_thermal_terms_by_ωB97M-V_kJ_per_mol": 32.3, "centre": "Si4", "centre's_charge": 1.83, "centre's_neighbours": [{"atoms": "Si4–O11", "group": "O(C), which leaves", "length_ang": 1.776, "bond_order": 0.53, "charge": -0.73, "hydrogen_bonds_accepted": 1}, {"atoms": "Si4–O3", "group": "O(C)", "length_ang": 1.695, "bond_order": 0.64, "charge": -0.73, "hydrogen_bonds_accepted": 1, "angle_from_the_leaving_atom": 90}, {"atoms": "Si4–O5", "group": "O(C)", "length_ang": 1.75, "bond_order": 0.58, "charge": -0.78, "hydrogen_bonds_accepted": 0, "angle_from_the_leaving_atom": 178}, {"atoms": "Si4–O8", "group": "O(C)", "length_ang": 1.733, "bond_order": 0.59, "charge": -0.7, "hydrogen_bonds_accepted": 1, "angle_from_the_leaving_atom": 88}, {"atoms": "Si4–O17", "group": "OH", "length_ang": 1.687, "bond_order": 0.7, "charge": -0.91, "hydrogen_bonds_accepted": 0, "angle_from_the_leaving_atom": 89}]}, {"point": "saddle 3", "what": "Between the two ends of its descents, Si4–O11 breaks, H41 moves from O15 to O11 and H44 moves from O14 to O15.", "unstable_mode_per_cm": "748i", "that_mode_mostly_changes": ["O15–H44", "O14–H44"], "free_energy_at_25_C_kJ_per_mol": {"ωB97M-V": 96.9, "PBE0-D3(BJ)": 91.6, "r²SCAN-D4": 78.4, "LC-ωPBE-D3(BJ)": 96.3, "ωB97M-V in C-PCM": 108.8}, "energy_without_thermal_terms_by_ωB97M-V_kJ_per_mol": 39.0, "note": "By ωB97M-V, with the thermal terms, it lies under a neighbouring minimum, and so is no barrier from that side.", "centre": "Si4", "centre's_charge": 1.82, "centre's_neighbours": [{"atoms": "Si4–O11", "group": "O(C), which leaves", "length_ang": 1.807, "bond_order": 0.49, "charge": -0.7, "hydrogen_bonds_accepted": 1}, {"atoms": "Si4–O3", "group": "O(C)", "length_ang": 1.692, "bond_order": 0.64, "charge": -0.73, "hydrogen_bonds_accepted": 1, "angle_from_the_leaving_atom": 89}, {"atoms": "Si4–O5", "group": "O(C)", "length_ang": 1.747, "bond_order": 0.58, "charge": -0.78, "hydrogen_bonds_accepted": 0, "angle_from_the_leaving_atom": 177}, {"atoms": "Si4–O8", "group": "O(C)", "length_ang": 1.713, "bond_order": 0.62, "charge": -0.72, "hydrogen_bonds_accepted": 1, "angle_from_the_leaving_atom": 88}, {"atoms": "Si4–O17", "group": "OH", "length_ang": 1.685, "bond_order": 0.7, "charge": -0.91, "hydrogen_bonds_accepted": 0, "angle_from_the_leaving_atom": 88}], "other_changing_bonds": [{"atoms": "O11–H41", "length_ang": 1.439, "bond_order": 0.24}, {"atoms": "O14–H44", "length_ang": 1.207, "bond_order": 0.42}, {"atoms": "O15–H41", "length_ang": 1.062, "bond_order": 0.6}, {"atoms": "O15–H44", "length_ang": 1.216, "bond_order": 0.42}]}, {"point": "the products' complex", "molecules": "SiC₆H₁₆O₄ + C₂H₆O + 3 H₂O", "free_energy_at_25_C_kJ_per_mol": {"ωB97M-V": 4.7, "PBE0-D3(BJ)": -0.1, "r²SCAN-D4": -1.8, "LC-ωPBE-D3(BJ)": 6.0, "ωB97M-V in C-PCM": 8.2}, "energy_without_thermal_terms_by_ωB97M-V_kJ_per_mol": -47.7, "centre": "Si4", "centre's_charge": 1.9, "centre's_neighbours": [{"atoms": "Si4–O11", "group": "OH(C), which leaves", "length_ang": 3.603, "bond_order": 0, "charge": -0.62, "hydrogen_bonds_accepted": 1}, {"atoms": "Si4–O3", "group": "O(C)", "length_ang": 1.627, "bond_order": 0.75, "charge": -0.76, "hydrogen_bonds_accepted": 0}, {"atoms": "Si4–O5", "group": "O(C)", "length_ang": 1.629, "bond_order": 0.75, "charge": -0.76, "hydrogen_bonds_accepted": 0}, {"atoms": "Si4–O8", "group": "O(C)", "length_ang": 1.638, "bond_order": 0.71, "charge": -0.74, "hydrogen_bonds_accepted": 1}, {"atoms": "Si4–O17", "group": "OH", "length_ang": 1.631, "bond_order": 0.77, "charge": -0.91, "hydrogen_bonds_accepted": 1}]}], "barrier": {"at_25_C_kJ_per_mol": {"ωB97M-V": 101.2, "PBE0-D3(BJ)": 98.9, "r²SCAN-D4": 87.2, "LC-ωPBE-D3(BJ)": 103.1, "ωB97M-V in C-PCM": 114.5}, "range_over_the_methods_kJ_per_mol": 27.3, "that_range_as_percent_of_ωB97M-V's_barrier": 27, "by_ωB97M-V_it_runs": "from the separate reactants to intermediate 2", "its_parts_by_ωB97M-V_kJ_per_mol": {"energy_in_a_vacuum": 39.2, "the_continuum": -6.9, "zero_point_energy": 12.7, "thermal_enthalpy": -6.5, "minus_T_times_entropy": 62.7}, "the_same_rise_by_the_structures'_B3LYP-D4_kJ_per_mol": 110.9}, "rates": [{"celsius": 25, "barrier_by_ωB97M-V_kJ_per_mol": 101.2, "log10_of_the_rate_per_second_in_pure_water": {"ωB97M-V": -4.9, "PBE0-D3(BJ)": -4.5, "r²SCAN-D4": -2.5, "LC-ωPBE-D3(BJ)": -5.3, "ωB97M-V in C-PCM": -7.3}}, {"celsius": 80, "barrier_by_ωB97M-V_kJ_per_mol": 112.5, "log10_of_the_rate_per_second_in_pure_water": {"ωB97M-V": -3.8, "PBE0-D3(BJ)": -3.4, "r²SCAN-D4": -1.7, "LC-ωPBE-D3(BJ)": -4.1, "ωB97M-V in C-PCM": -5.7}}, {"celsius": 160, "barrier_by_ωB97M-V_kJ_per_mol": 128.9, "log10_of_the_rate_per_second_in_pure_water": {"ωB97M-V": -2.6, "PBE0-D3(BJ)": -2.3, "r²SCAN-D4": -0.9, "LC-ωPBE-D3(BJ)": -2.8, "ωB97M-V in C-PCM": -4.2}}], "another_path": {"mechanism": "direct: no adduct of the new group was found to lie on the path", "points": ["the reactants' complex", {"point": "saddle 4", "what": "Between the two ends of its descents, Si4–O17 forms, Si4–O11 breaks, H38 moves from O17 to O14, H41 moves from O15 to O11 and H44 moves from O14 to O15.", "unstable_mode_per_cm": "326i", "that_mode_mostly_changes": ["O17–H38", "O14–H38"], "free_energy_at_25_C_kJ_per_mol": {"ωB97M-V": 101.4, "PBE0-D3(BJ)": 98.8, "r²SCAN-D4": 86.6, "LC-ωPBE-D3(BJ)": 102.3, "ωB97M-V in C-PCM": 111.3}, "energy_without_thermal_terms_by_ωB97M-V_kJ_per_mol": 43.0, "centre": "Si4", "centre's_charge": 1.83, "centre's_neighbours": [{"atoms": "Si4–O11", "group": "O(C), which leaves", "length_ang": 1.755, "bond_order": 0.55, "charge": -0.73, "hydrogen_bonds_accepted": 1}, {"atoms": "Si4–O3", "group": "O(C)", "length_ang": 1.695, "bond_order": 0.64, "charge": -0.73, "hydrogen_bonds_accepted": 1, "angle_from_the_leaving_atom": 90}, {"atoms": "Si4–O5", "group": "O(C)", "length_ang": 1.741, "bond_order": 0.59, "charge": -0.78, "hydrogen_bonds_accepted": 0, "angle_from_the_leaving_atom": 169}, {"atoms": "Si4–O8", "group": "O(C)", "length_ang": 1.672, "bond_order": 0.7, "charge": -0.76, "hydrogen_bonds_accepted": 0, "angle_from_the_leaving_atom": 92}, {"atoms": "Si4–O17", "group": "OH", "length_ang": 1.762, "bond_order": 0.56, "charge": -0.78, "hydrogen_bonds_accepted": 1, "angle_from_the_leaving_atom": 87}], "other_changing_bonds": [{"atoms": "O14–H38", "length_ang": 1.148, "bond_order": 0.48}, {"atoms": "O14–H44", "length_ang": 1.037, "bond_order": 0.64}, {"atoms": "O15–H44", "length_ang": 1.521, "bond_order": 0.2}, {"atoms": "O17–H38", "length_ang": 1.276, "bond_order": 0.35}]}, "the products' complex"], "barrier_at_25_C_kJ_per_mol": {"ωB97M-V": 101.4, "PBE0-D3(BJ)": 98.8, "r²SCAN-D4": 86.6, "LC-ωPBE-D3(BJ)": 102.3, "ωB97M-V in C-PCM": 111.3}}, "net_reaction": {"about": "That bond's reaction with the neutral reagent, between separate molecules in the continuum with no explicit water, each at 1 mol/L but for water, which is pure. Against eight measured equilibria, ωB97M-V's net reactions are 28 kJ/mol (109%) too favourable for the four in which HF replaces a borate's OH, and 6 (47%) off on average for the rest.", "smiles": "CCO[Si](OCC)(OCC)OCC + O >> CCO + CCO[Si](O)(OCC)OCC", "free_energy_at_25_C_kJ_per_mol": {"ωB97M-V": -14.6, "PBE0-D3(BJ)": -16.5, "r²SCAN-D4": -15.8, "LC-ωPBE-D3(BJ)": -14.1, "CCSD(T)": -14.7, "ωB97M-V in C-PCM": -14.1}, "energy_without_thermal_terms_by_ωB97M-V_kJ_per_mol": 3.5}, "other_saddles_or_held_points": {"about": "These are the structures' own B3LYP-D4 energies, with no thermal terms, above the reactants' complex. None is on the paths above.", "list": [{"between": ["intermediate 2", "an adduct"], "is_a_saddle": true, "energy_kJ_per_mol": 97.1, "changing_bonds_ang": ["O–H 1.25", "O–H 1.17"]}, {"between": ["intermediate 2", "an adduct"], "is_a_saddle": true, "energy_kJ_per_mol": 98.2, "changing_bonds_ang": ["O–H 1.44", "O–H 1.06", "O–H 1.23", "O–H 1.19"]}, {"between": ["the reactants' complex", "a side reaction's product"], "is_a_saddle": true, "energy_kJ_per_mol": 99.3, "changing_bonds_ang": ["O–H 1.52", "O–H 1.04", "O–H 1.15", "O–H 1.28"]}, {"between": ["the reactants' complex", "intermediate 2"], "is_a_saddle": true, "energy_kJ_per_mol": 101.7, "changing_bonds_ang": ["O–H 1.21", "O–H 1.21"]}, {"between": ["an adduct", "a side reaction's product"], "is_a_saddle": true, "energy_kJ_per_mol": 103.8, "changing_bonds_ang": ["O–H 1.49", "O–H 1.04", "O–H 1.28", "O–H 1.15", "O–H 1.04", "O–H 1.49"]}, {"between": ["the products' complex", "an adduct"], "is_a_saddle": true, "energy_kJ_per_mol": 103.9, "changing_bonds_ang": ["O–H 1.50", "O–H 1.04", "O–H 1.15", "O–H 1.04", "O–H 1.28", "O–H 1.50"]}]}, "starts_in_the_search": 9293, "series": ["CCO[Si:1](OCC)(OCC)[O:2]CC with each etchant"], "structures_ang": {"the separate cluster": ["C -0.805 -3.334 -0.642", "C -1.309 -2.019 -1.205", "O -1.179 -0.962 -0.239", "Si -0.038 0.200 -0.204", "O -0.199 0.966 1.226", "C -0.541 0.400 2.502", "C 0.486 -0.608 2.987", "O 1.400 -0.530 -0.443", "C 2.644 0.073 -0.836", "C 3.176 1.041 0.206", "O -0.175 1.327 -1.375", "C -1.100 2.424 -1.444", "C -2.546 1.965 -1.515", "H 0.268 -3.275 -0.402", "H -0.951 -4.139 -1.380", "H -1.354 -3.602 0.275", "H -0.763 -1.755 -2.127", "H -2.377 -2.088 -1.463", "H -0.616 1.245 3.202", "H -1.538 -0.066 2.430", "H 0.209 -0.965 3.992", "H 1.488 -0.154 3.044", "H 0.536 -1.482 2.319", "H 3.350 -0.756 -0.991", "H 2.506 0.582 -1.804", "H 3.295 0.543 1.182", "H 2.502 1.902 0.335", "H 4.159 1.424 -0.111", "H -0.830 2.996 -2.344", "H -0.943 3.079 -0.570", "H -2.701 1.286 -2.368", "H -3.206 2.838 -1.642", "H -2.848 1.443 -0.594"], "the reactants' complex": ["C 2.717 2.705 -0.159", "C 1.224 2.953 -0.065", "O 0.501 1.776 0.359", "Si 0.296 0.376 -0.452", "O 0.091 0.715 -2.026", "C -0.554 -0.072 -3.047", "C -1.772 0.653 -3.582", "O -0.988 -0.401 0.192", "C -2.346 0.093 0.232", "C -3.298 -0.995 -0.216", "O 1.602 -0.571 -0.187", "C 2.089 -1.648 -1.015", "C 1.236 -2.897 -0.888", "O 2.115 -0.896 2.567", "O -0.490 -1.986 2.447", "O 0.766 1.495 3.160", "O -1.506 0.075 3.964", "H 3.231 3.647 -0.411", "H 3.115 2.338 0.799", "H 2.955 1.969 -0.943", "H 1.001 3.726 0.684", "H 0.815 3.287 -1.031", "H 0.187 -0.242 -3.843", "H -0.836 -1.055 -2.636", "H -2.234 0.060 -4.387", "H -1.493 1.636 -3.994", "H -2.520 0.803 -2.789", "H -2.434 0.981 -0.414", "H -2.554 0.405 1.267", "H -4.336 -0.631 -0.154", "H -3.205 -1.885 0.426", "H -3.095 -1.289 -1.258", "H 2.129 -1.302 -2.061", "H 3.120 -1.841 -0.684", "H 1.679 -3.708 -1.486", "H 0.213 -2.722 -1.255", "H 1.179 -3.228 0.160", "H 2.077 -0.817 1.590", "H 1.740 -0.038 2.875", "H -0.709 -1.549 1.596", "H 0.456 -1.749 2.577", "H -0.066 1.078 3.484", "H 0.609 1.653 2.205", "H -1.501 -0.158 4.905", "H -1.204 -0.743 3.493"], "saddle 1": ["C 3.009 2.965 -0.008", "C 2.132 1.864 -0.584", "O 0.925 1.766 0.149", "Si -0.027 0.312 0.249", "O 0.123 0.084 -1.425", "C 0.121 -1.176 -2.103", "C 0.889 -1.048 -3.406", "O 0.996 -0.564 1.237", "C 2.022 -0.075 2.095", "C 2.356 -1.132 3.133", "O -1.249 -0.946 0.291", "C -1.743 -1.531 1.488", "C -1.457 -3.025 1.524", "O -3.592 1.268 0.710", "O -1.812 1.454 -2.784", "O -3.328 -0.324 -1.250", "O -1.195 1.350 1.063", "H 3.938 3.065 -0.593", "H 3.282 2.746 1.037", "H 2.484 3.934 -0.030", "H 1.911 2.079 -1.646", "H 2.680 0.904 -0.571", "H 0.581 -1.944 -1.460", "H -0.917 -1.494 -2.298", "H 1.936 -0.758 -3.219", "H 0.886 -2.008 -3.945", "H 0.431 -0.287 -4.058", "H 1.693 0.853 2.590", "H 2.921 0.173 1.506", "H 1.474 -1.373 3.748", "H 3.155 -0.773 3.801", "H 2.704 -2.061 2.650", "H -2.833 -1.357 1.543", "H -1.298 -1.042 2.371", "H -1.902 -3.529 0.651", "H -0.372 -3.216 1.516", "H -1.881 -3.478 2.435", "H -3.911 2.148 0.447", "H -2.465 1.331 0.907", "H -1.676 1.302 -3.731", "H -1.022 1.050 -2.345", "H -2.527 -0.687 -0.768", "H -2.931 0.263 -1.935", "H -3.641 0.657 -0.126", "H -0.869 2.260 1.148"], "intermediate 1": ["C -1.602 -2.776 1.460", "C -0.724 -2.182 0.375", "O -0.982 -0.776 0.262", "Si 0.080 0.484 0.116", "O -0.601 1.516 1.266", "C -1.016 1.081 2.557", "C -1.092 2.265 3.504", "O 1.582 0.204 0.730", "C 2.314 1.052 1.620", "C 2.847 2.291 0.919", "O 0.882 -0.712 -1.484", "C 1.998 -0.265 -2.271", "C 2.779 -1.439 -2.834", "O -2.371 0.776 -2.738", "O -0.993 -1.525 -3.229", "O -3.567 -0.117 -0.377", "O -0.144 1.554 -1.149", "H -1.423 -3.861 1.533", "H -1.382 -2.320 2.438", "H -2.669 -2.618 1.235", "H 0.340 -2.343 0.606", "H -0.930 -2.656 -0.597", "H -0.316 0.324 2.953", "H -2.003 0.591 2.478", "H -1.437 1.939 4.498", "H -0.103 2.739 3.619", "H -1.797 3.023 3.127", "H 1.686 1.338 2.478", "H 3.146 0.445 2.008", "H 3.458 2.885 1.618", "H 2.025 2.928 0.558", "H 3.476 2.014 0.059", "H 2.626 0.340 -1.603", "H 1.631 0.392 -3.077", "H 3.167 -2.077 -2.024", "H 2.148 -2.056 -3.493", "H 3.633 -1.072 -3.425", "H -1.576 1.139 -2.292", "H -2.937 0.490 -1.985", "H -1.493 -2.275 -2.872", "H 0.180 -1.061 -2.099", "H -4.091 -0.930 -0.437", "H -2.675 -0.411 -0.071", "H -1.593 -0.742 -3.130", "H -0.486 2.404 -0.829"], "saddle 2": ["C -1.639 -2.908 1.341", "C -0.798 -2.248 0.263", "O -0.976 -0.832 0.321", "Si 0.155 0.371 -0.051", "O -0.519 1.421 1.174", "C -0.865 0.989 2.475", "C -0.951 2.178 3.420", "O 1.679 0.232 0.629", "C 2.347 1.126 1.512", "C 2.799 2.398 0.809", "O 0.709 -0.624 -1.444", "C 1.861 -0.279 -2.209", "C 2.822 -1.454 -2.301", "O -2.290 0.724 -2.649", "O -1.015 -1.263 -3.146", "O -3.467 -0.071 -0.408", "O -0.226 1.603 -1.190", "H -1.522 -4.003 1.297", "H -1.334 -2.567 2.343", "H -2.707 -2.673 1.206", "H 0.266 -2.495 0.402", "H -1.093 -2.621 -0.732", "H -0.126 0.259 2.858", "H -1.836 0.461 2.454", "H -1.248 1.849 4.429", "H 0.020 2.694 3.498", "H -1.699 2.906 3.064", "H 1.710 1.377 2.373", "H 3.224 0.584 1.904", "H 3.366 3.036 1.506", "H 1.935 2.975 0.444", "H 3.446 2.163 -0.050", "H 2.367 0.588 -1.757", "H 1.539 0.029 -3.221", "H 3.182 -1.744 -1.301", "H 2.329 -2.329 -2.757", "H 3.695 -1.191 -2.921", "H -1.537 1.200 -2.185", "H -2.890 0.452 -1.889", "H -1.497 -2.070 -2.904", "H -0.290 -1.093 -2.398", "H -4.030 -0.858 -0.467", "H -2.598 -0.394 -0.049", "H -1.744 -0.287 -2.966", "H -0.553 2.390 -0.727"], "intermediate 2": ["C -0.704 -3.509 1.537", "C 0.053 -2.632 0.556", "O -0.372 -1.275 0.700", "Si 0.564 0.122 0.490", "O -0.206 0.906 1.851", "C -1.592 0.893 2.119", "C -1.935 1.937 3.170", "O -0.103 1.251 -0.643", "C -0.375 2.644 -0.438", "C 0.903 3.455 -0.320", "O 1.408 -0.649 -0.870", "C 2.411 0.041 -1.607", "C 3.560 -0.895 -1.952", "O -1.636 0.131 -2.289", "O 0.072 -1.654 -2.895", "O -2.843 -1.185 -0.424", "O 2.051 0.351 1.254", "H -0.396 -4.561 1.422", "H -0.503 -3.201 2.576", "H -1.790 -3.449 1.363", "H 1.137 -2.704 0.736", "H -0.129 -2.970 -0.478", "H -1.904 -0.108 2.474", "H -2.174 1.090 1.198", "H -3.013 1.921 3.398", "H -1.384 1.746 4.106", "H -1.672 2.949 2.820", "H -0.958 2.973 -1.313", "H -1.005 2.783 0.451", "H 0.661 4.525 -0.218", "H 1.535 3.325 -1.212", "H 1.485 3.151 0.564", "H 2.790 0.900 -1.031", "H 1.967 0.452 -2.533", "H 4.044 -1.274 -1.038", "H 3.201 -1.759 -2.535", "H 4.320 -0.369 -2.553", "H -0.990 0.657 -1.651", "H -2.259 -0.349 -1.638", "H -0.252 -2.554 -2.739", "H 0.593 -1.400 -2.068", "H -3.461 -0.667 0.114", "H -2.002 -1.221 0.105", "H -1.032 -0.618 -2.662", "H 1.932 0.800 2.103"], "saddle 3": ["C -0.674 -3.439 1.603", "C 0.055 -2.624 0.549", "O -0.404 -1.271 0.582", "Si 0.541 0.124 0.430", "O -0.203 0.874 1.822", "C -1.588 0.861 2.098", "C -1.922 1.875 3.180", "O -0.087 1.277 -0.671", "C -0.353 2.662 -0.430", "C 0.926 3.468 -0.280", "O 1.387 -0.646 -0.969", "C 2.430 0.029 -1.671", "C 3.608 -0.901 -1.908", "O -1.713 0.132 -2.373", "O -0.034 -1.545 -2.809", "O -2.915 -1.227 -0.438", "O 2.040 0.280 1.183", "H -0.340 -4.488 1.569", "H -0.475 -3.043 2.611", "H -1.763 -3.419 1.432", "H 1.141 -2.656 0.726", "H -0.123 -3.049 -0.453", "H -1.903 -0.149 2.424", "H -2.174 1.087 1.186", "H -2.999 1.856 3.412", "H -1.367 1.653 4.107", "H -1.657 2.896 2.859", "H -0.928 3.021 -1.299", "H -0.990 2.784 0.458", "H 0.687 4.536 -0.152", "H 1.565 3.359 -1.170", "H 1.500 3.139 0.600", "H 2.754 0.915 -1.104", "H 2.034 0.396 -2.636", "H 4.038 -1.240 -0.952", "H 3.297 -1.791 -2.480", "H 4.398 -0.386 -2.479", "H -1.120 0.679 -1.763", "H -2.335 -0.323 -1.732", "H -0.371 -2.435 -2.621", "H 0.583 -1.260 -1.992", "H -3.510 -0.728 0.143", "H -2.042 -1.242 0.036", "H -0.939 -0.744 -2.676", "H 1.944 0.704 2.047"], "the products' complex": ["C 3.648 -1.058 -1.792", "C 2.167 -1.009 -2.117", "O 1.378 -0.936 -0.915", "Si 0.697 0.388 -0.261", "O 1.799 1.586 -0.314", "C 1.600 2.991 -0.080", "C 1.378 3.303 1.390", "O 0.248 -0.025 1.259", "C 1.008 -0.794 2.212", "C 0.410 -2.178 2.370", "O -2.576 -0.862 -1.104", "C -2.057 -2.193 -1.254", "C -1.483 -2.360 -2.647", "O -1.992 1.242 2.288", "O -3.701 -0.652 1.349", "O -2.101 3.006 0.111", "O -0.648 0.908 -1.024", "H 4.232 -1.157 -2.721", "H 3.970 -0.140 -1.277", "H 3.877 -1.921 -1.147", "H 1.937 -0.149 -2.768", "H 1.852 -1.919 -2.649", "H 0.749 3.343 -0.686", "H 2.505 3.495 -0.451", "H 2.221 2.942 1.999", "H 0.453 2.839 1.763", "H 1.292 4.392 1.528", "H 0.982 -0.241 3.164", "H 2.059 -0.853 1.888", "H -0.641 -2.113 2.691", "H 0.452 -2.734 1.420", "H 0.970 -2.746 3.130", "H -1.280 -2.374 -0.490", "H -2.870 -2.918 -1.079", "H -1.064 -3.372 -2.763", "H -0.676 -1.634 -2.830", "H -2.261 -2.218 -3.414", "H -1.175 0.782 1.990", "H -1.534 3.786 0.206", "H -4.603 -0.296 1.336", "H -3.026 -0.790 -0.222", "H -2.096 1.965 1.628", "H -1.549 2.354 -0.375", "H -3.142 0.067 1.748", "H -1.412 0.253 -1.088"], "saddle 4": ["C -1.259 -3.310 1.324", "C -0.515 -2.467 0.304", "O -0.890 -1.095 0.457", "Si 0.069 0.247 0.068", "O -0.705 1.187 1.312", "C -0.981 0.707 2.614", "C -1.154 1.871 3.577", "O 1.617 0.266 0.699", "C 2.201 1.185 1.616", "C 2.537 2.515 0.959", "O 0.608 -0.579 -1.384", "C 1.670 -0.115 -2.206", "C 2.736 -1.187 -2.371", "O -1.268 1.335 -3.234", "O -1.435 -1.183 -2.976", "O -3.282 -1.089 -0.864", "O -0.410 1.579 -0.981", "H -0.987 -4.372 1.208", "H -1.008 -2.999 2.350", "H -2.348 -3.219 1.191", "H 0.574 -2.571 0.440", "H -0.749 -2.805 -0.719", "H -0.169 0.044 2.969", "H -1.899 0.091 2.604", "H -1.393 1.504 4.588", "H -0.233 2.473 3.637", "H -1.974 2.531 3.248", "H 1.542 1.348 2.482", "H 3.122 0.710 1.995", "H 3.045 3.177 1.679", "H 1.626 3.025 0.609", "H 3.204 2.368 0.095", "H 2.119 0.797 -1.778", "H 1.262 0.164 -3.195", "H 3.187 -1.444 -1.399", "H 2.303 -2.104 -2.803", "H 3.538 -0.837 -3.043", "H -0.860 1.489 -2.173", "H -2.138 1.764 -3.296", "H -2.192 -1.251 -2.350", "H -0.642 -1.111 -2.367", "H -3.686 -0.209 -0.852", "H -2.488 -1.013 -0.279", "H -1.425 0.310 -3.267", "H -0.871 2.275 -0.487"]}, "run_times": ["search by a learned potential (OrbMol-v2) plus a model of solvation (45 atoms): 1,616 s on 32 vCPUs (AMD EPYC).", "convergence of saddles, with the descents to their ends, by B3LYP-D4 in C-PCM water, in PySCF, 12 runs (45 atoms): 308 to 3,508 s each on 16 vCPUs (AMD EPYC, Intel Xeon).", "relaxation of the lowest candidates by B3LYP-D4 in C-PCM water, in PySCF, 5 runs (45 atoms): 196 to 3,724 s each on 16 vCPUs (AMD EPYC, Intel Xeon).", "vibrations by B3LYP-D4 in C-PCM water, in PySCF, 17 runs (33 to 45 atoms): 676 to 1,667 s each on 32 vCPUs (AMD EPYC, Intel Xeon).", "search by a learned potential (OrbMol-v2) plus a model of solvation, 3 runs (12 to 33 atoms): 287 to 941 s each on 16 vCPUs (AMD EPYC).", "relaxation of the lowest candidates by B3LYP-D4 in C-PCM water, in PySCF, 2 runs (27 to 33 atoms): 357 to 435 s each on 8 vCPUs (AMD EPYC).", "relaxation of the lowest candidates by B3LYP-D4 in C-PCM water, in PySCF, 3 runs (3 to 12 atoms): 17 to 133 s each on 4 vCPUs (AMD EPYC).", "vibrations by B3LYP-D4 in C-PCM water, in PySCF, 3 runs (3 to 12 atoms): 7 to 235 s each on 4 vCPUs (AMD EPYC, Intel Xeon).", "search by a learned potential (OrbMol-v2) plus a model of solvation, 2 runs (3 to 9 atoms): 10 to 18 s each on 4 vCPUs (AMD EPYC).", "vibrations by B3LYP-D4 in C-PCM water, in PySCF (27 atoms): 769 s on 16 vCPUs (AMD EPYC).", "def2-TZVPD single points in PySCF, in four functionals in SMD water, and in ωB97M-V also in C-PCM and a vacuum, 8 runs (45 atoms): 878 to 1,486 s each on 16 vCPUs (AMD EPYC, Intel Xeon).", "def2-TZVPD single points in PySCF, in four functionals in SMD water, and in ωB97M-V also in C-PCM and a vacuum (33 atoms): 786 s on 8 vCPUs (AMD EPYC).", "def2-TZVPD single points in PySCF, in four functionals in SMD water, and in ωB97M-V also in C-PCM and a vacuum, 4 runs (3 to 27 atoms): 18 to 870 s each on 4 vCPUs (AMD EPYC, Intel Xeon)."]}